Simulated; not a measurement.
{"material": "amorphous SiO₂/largely crystalline HfO₂ with an oxide layer of Bi", "family": "dipole layers between amorphous silica and largely crystalline hafnia", "design": {"dopant": "Bi", "codopant": null, "share": 50}, "added_cations_1e14_per_cm2": {"Bi": 7.26}, "method": "Learned potentials made this structure. NEP89 quenched the two films, and PET-MAD relaxed them, and then, with every mass set to 25 u, melted the middle of the stack at 5000 K, held it at 3200 K for 4.5 ps, cooled it to 1400 K in 9 ps and then to 100 K, and relaxed it. r²SCAN at 500 eV (PAW, Γ point, dipole correction) then relaxed it for up to 12 steps, towards 0.12 eV/Å. Atoms tagged 0 stayed where the potentials put them, and those tagged 2 moved as one body. The undoped stacks' and crystalline oxides' values were calculated beforehand in the DFT code, with the same PAW files. A threshold shift is the vacuum step of a blank, which is the same stack with a layer of HfO₂, less this stack's.", "check_against_measurements": "This method missed its check: for six elements, differences between mean shifts were 0.32 V off, where 0.25 was allowed and predicting no change gives 0.44. That supports a large change's direction, and not its size. The other quantities are unchecked. No measured shift was compared for Bi.", "limits": "There is no silicon channel, gate metal or fixed charge, and the layer was put at the interface by hand. The potentials have no explicit long-range electrostatics. PET-MAD's energies favour large dipoles more than r²SCAN's do, so it probably exaggerates differences between layers. The slab's free faces can set its gap. The melt's height is fixed by an assumed volume for each oxide, which the added thickness mostly repeats.", "note": "This is one small glass. Its step scatters from glass to glass by 0.6 to 1.2 V, depending on the layer, so only the mean of many is a prediction. A state's shares are as the DFT code divides it among the atoms, and another division would give other shares.", "zero_of_the_shifts": "The blank only adds HfO₂ to HfO₂, which should shift nothing, yet its vacuum step lies 0.26 ± 0.05 V from that of the stack with no layer, for an unknown cause. So the zero of these shifts is unsure by about that much, and those from the blank were mostly more negative than the measured ones.", "threshold_shift_of_all_cells_V": {"mean": -0.673, "standard_error": 0.064, "cells": 128, "mean_from_the_stack_with_no_layer": -0.408}, "r2SCAN": {"vacuum_step_hafnia_less_silica_eV": -0.766, "slab_gap_eV": 3.347, "highest_filled_state_shares": {"Si": 0.01, "O": 0.83, "Hf": 0.03, "Bi": 0.13}, "lowest_empty_state_shares": {"Si": 0.05, "O": 0.44, "Hf": 0.0, "Bi": 0.5}, "threshold_shift_V": -1.636, "largest_force_left_eV_per_angstrom": 0.253, "dopants": {"Bi": {"effective_coordination_number": 3.42, "oxygen_bond_angstrom": 2.154, "share_of_its_oxygens_on_Si": 0.46, "share_of_its_oxygens_on_Hf": 0.5}}, "Si_O_Si_bridges": 42, "oxygens_on_one_Si": 13, "O_O_bonds": 0}, "structure_from_the_learned_potentials": {"cell_angstrom": [10.5, 10.5, 30.0], "elements": "Si O O O O O Si Si Si O O Si O O O O Si O Si O O Si Si O O O Si O O Si O O Si Si O Si O Si O O Si Si Si O O O O O Si O O O O O O O O O Si O O O Si O Si O Si O O O Si O Hf Hf Hf O O O O O O O O O O O O Hf Hf Hf O O Hf Hf Hf O Hf Hf O Hf Hf O O O O O Hf O O O Hf Hf O Hf O O O Hf O Hf O O O O O O O O Hf O O O O O O Hf Hf Hf O Hf O O O O O O O Bi O O Bi O O Bi Bi O Bi O Bi O Bi O O Bi", "tags": "11100010111010010101100000010100011110001100100101010010101101101001010122221122211221111112112221212121112211112111221221111222221221212221112211111111111111111111", "positions_angstrom": [[0.343, 3.451, 13.315], [9.002, 5.059, 10.022], [4.655, 9.674, 10.132], [1.648, 9.165, 5.799], [3.771, 7.743, 5.421], [7.476, 1.032, 6.062], [5.125, 7.93, 16.302], [8.667, 5.42, 8.475], [2.473, 6.943, 15.127], [3.488, 7.89, 16.074], [6.547, 3.862, 10.917], [5.131, 8.196, 6.208], [1.332, 8.323, 11.193], [7.151, 5.95, 8.355], [3.136, 3.356, 7.364], [1.374, 6.402, 16.212], [9.757, 3.975, 6.453], [9.364, 3.338, 12.593], [4.71, 3.02, 7.336], [3.964, 3.514, 11.154], [1.937, 4.228, 9.61], [0.182, 9.459, 6.415], [2.316, 7.725, 6.118], [6.136, 0.165, 8.084], [9.752, 8.157, 6.078], [8.655, 4.036, 7.642], [6.038, 0.501, 6.525], [2.804, 10.442, 11.733], [9.465, 2.635, 5.648], [2.441, 4.171, 11.167], [4.958, 1.707, 6.398], [1.26, 6.576, 5.698], [10.224, 6.617, 6.263], [4.196, 9.583, 11.71], [5.77, 9.31, 15.765], [5.309, 2.893, 10.459], [1.762, 7.693, 13.883], [5.891, 5.716, 7.366], [1.317, 1.88, 8.666], [0.708, 3.971, 7.17], [6.0, 0.008, 9.72], [5.028, 5.34, 14.842], [0.189, 0.71, 8.825], [9.818, 6.382, 7.834], [1.46, 3.286, 12.078], [0.458, 9.828, 7.991], [9.933, 0.17, 5.699], [5.863, 1.38, 10.663], [9.016, 1.282, 6.416], [0.469, 10.053, 12.954], [6.062, 6.858, 6.192], [0.349, 0.264, 10.392], [9.345, 1.273, 8.036], [4.539, 5.926, 8.258], [3.402, 7.274, 10.048], [2.402, 7.455, 7.728], [0.524, 2.376, 14.535], [9.585, 5.311, 5.525], [1.229, 9.958, 11.558], [2.444, 5.714, 11.736], [4.741, 8.423, 7.779], [3.827, 8.059, 12.248], [2.578, 7.307, 11.465], [5.104, 2.772, 8.881], [7.08, 9.245, 12.086], [5.697, 9.625, 5.702], [1.774, 3.389, 8.235], [4.031, 1.463, 15.019], [5.662, 4.224, 6.767], [5.136, 4.023, 15.729], [3.788, 7.325, 8.534], [7.234, 9.764, 10.482], [4.353, 4.625, 24.139], [7.853, 9.878, 24.157], [6.103, 1.961, 23.042], [7.853, 0.846, 22.765], [3.928, 7.212, 19.916], [0.479, 4.972, 18.664], [6.105, 8.583, 24.526], [4.354, 3.372, 22.554], [7.857, 8.627, 22.572], [8.673, 8.019, 18.601], [7.776, 10.394, 18.742], [6.101, 5.773, 24.572], [6.1, 0.527, 24.578], [2.466, 1.158, 17.167], [6.015, 4.8, 20.806], [3.976, 2.635, 16.69], [4.477, 9.011, 20.462], [7.883, 8.982, 20.381], [9.497, 7.577, 20.984], [4.353, 0.845, 22.757], [9.645, 6.308, 19.37], [0.786, 3.659, 20.404], [4.353, 9.88, 24.154], [0.853, 0.846, 22.758], [0.853, 4.627, 24.144], [7.796, 3.777, 20.469], [4.356, 8.625, 22.57], [2.525, 0.912, 19.188], [7.852, 4.625, 24.142], [4.614, 4.868, 18.677], [2.603, 0.529, 24.575], [4.191, 2.353, 18.826], [6.213, 10.124, 20.648], [5.773, 5.101, 13.401], [2.605, 7.215, 23.051], [9.6, 3.333, 24.518], [9.595, 2.302, 20.922], [0.799, 10.3, 18.941], [4.306, 3.671, 20.388], [0.695, 9.021, 20.466], [9.606, 8.586, 24.528], [6.078, 1.105, 19.091], [9.682, 0.688, 17.005], [0.98, 7.411, 19.388], [7.854, 6.101, 22.759], [9.602, 1.964, 23.046], [2.534, 4.759, 20.382], [9.605, 7.216, 23.052], [2.605, 5.774, 24.572], [0.774, 2.304, 18.96], [9.492, 10.179, 20.681], [9.588, 4.835, 20.794], [2.591, 2.19, 20.892], [2.604, 3.334, 24.51], [0.849, 3.373, 22.56], [9.604, 0.529, 24.579], [2.603, 1.962, 23.04], [7.853, 3.374, 22.557], [10.133, 8.951, 15.537], [9.603, 5.774, 24.572], [0.855, 6.098, 22.758], [2.579, 9.75, 20.728], [0.854, 8.624, 22.57], [9.574, 1.134, 19.152], [0.853, 9.88, 24.153], [6.104, 7.216, 23.05], [6.102, 3.331, 24.511], [5.904, 6.243, 19.261], [6.312, 7.575, 20.806], [6.008, 2.278, 20.82], [4.355, 6.098, 22.754], [2.603, 8.586, 24.524], [2.448, 3.913, 16.707], [5.751, 6.662, 15.478], [0.503, 4.877, 14.036], [8.406, 9.353, 16.834], [7.87, 2.421, 18.995], [8.206, 9.692, 13.089], [0.968, 0.512, 15.695], [7.788, 5.414, 19.023], [3.475, 5.782, 14.546], [2.563, 6.054, 18.524], [8.608, 3.115, 10.726], [7.0, 7.613, 12.042], [5.698, 6.074, 11.633], [5.849, 1.476, 17.062], [10.092, 8.218, 13.606], [5.56, 9.882, 12.552], [5.953, 0.804, 15.046], [4.335, 10.35, 18.96], [5.611, 7.685, 17.833], [0.522, 4.412, 16.184]]}, "structure_after_r2SCAN": {"cell_angstrom": [10.5, 10.5, 30.0], "elements": "Si O O O O O Si Si Si O O Si O O O O Si O Si O O Si Si O O O Si O O Si O O Si Si O Si O Si O O Si Si Si O O O O O Si O O O O O O O O O Si O O O Si O Si O Si O O O Si O Hf Hf Hf O O O O O O O O O O O O Hf Hf Hf O O Hf Hf Hf O Hf Hf O Hf Hf O O O O O Hf O O O Hf Hf O Hf O O O Hf O Hf O O O O O O O O Hf O O O O O O Hf Hf Hf O Hf O O O O O O O Bi O O Bi O O Bi Bi O Bi O Bi O Bi O O Bi", "tags": "11100010111010010101100000010100011110001100100101010010101101101001010122221122211221111112112221212121112211112111221221111222221221212221112211111111111111111111", "positions_angstrom": [[0.239, 3.555, 13.172], [9.004, 5.072, 10.014], [4.583, 9.818, 10.075], [1.648, 9.165, 5.799], [3.771, 7.743, 5.421], [7.476, 1.032, 6.062], [4.801, 8.494, 15.778], [8.667, 5.42, 8.475], [2.307, 7.149, 14.655], [3.181, 8.296, 15.486], [6.502, 3.938, 10.887], [5.131, 8.196, 6.208], [1.357, 8.445, 10.944], [7.151, 5.95, 8.355], [3.136, 3.356, 7.364], [1.03, 6.865, 15.609], [9.757, 3.975, 6.453], [9.262, 3.266, 12.511], [4.71, 3.02, 7.336], [3.913, 3.482, 11.127], [1.925, 4.262, 9.567], [0.182, 9.459, 6.415], [2.316, 7.725, 6.118], [6.136, 0.165, 8.084], [9.752, 8.157, 6.078], [8.655, 4.036, 7.642], [6.038, 0.501, 6.525], [2.747, 10.492, 11.763], [9.465, 2.635, 5.648], [2.42, 4.204, 11.124], [4.958, 1.707, 6.398], [1.26, 6.576, 5.698], [10.224, 6.617, 6.263], [4.14, 9.654, 11.648], [5.251, 9.948, 15.294], [5.286, 2.942, 10.458], [1.743, 7.593, 13.184], [5.891, 5.716, 7.366], [1.317, 1.88, 8.666], [0.708, 3.971, 7.17], [5.971, 0.084, 9.708], [4.965, 5.79, 14.604], [0.189, 0.71, 8.825], [9.818, 6.382, 7.834], [1.371, 3.335, 11.979], [0.458, 9.828, 7.991], [9.933, 0.17, 5.699], [5.908, 1.452, 10.666], [9.016, 1.282, 6.416], [0.39, 10.074, 12.897], [6.062, 6.858, 6.192], [0.281, 0.329, 10.394], [9.345, 1.273, 8.036], [4.539, 5.926, 8.258], [3.421, 7.307, 10.063], [2.402, 7.455, 7.728], [0.467, 2.584, 14.458], [9.585, 5.311, 5.525], [1.184, 9.976, 11.505], [2.51, 5.723, 11.646], [4.741, 8.423, 7.779], [3.904, 8.116, 12.172], [2.462, 7.38, 11.612], [5.104, 2.772, 8.881], [6.98, 9.345, 12.037], [5.697, 9.625, 5.702], [1.774, 3.389, 8.235], [3.808, 2.243, 14.636], [5.662, 4.224, 6.767], [5.16, 4.654, 15.701], [3.788, 7.325, 8.534], [7.2, 9.817, 10.445], [4.041, 5.463, 23.779], [7.541, 10.716, 23.797], [5.79, 2.799, 22.682], [7.541, 1.684, 22.404], [3.624, 8.024, 19.526], [0.136, 5.735, 18.267], [5.792, 9.421, 24.166], [4.042, 4.21, 22.194], [7.544, 9.465, 22.212], [8.265, 8.756, 18.262], [7.476, 11.149, 18.408], [5.788, 6.611, 24.211], [5.787, 1.365, 24.218], [2.236, 1.855, 16.852], [5.71, 5.613, 20.452], [3.769, 3.309, 16.367], [4.179, 9.806, 20.129], [7.578, 9.784, 20.048], [9.188, 8.388, 20.616], [4.041, 1.683, 22.397], [9.326, 7.086, 19.011], [0.464, 4.447, 20.02], [4.04, 10.718, 23.794], [0.54, 1.684, 22.398], [0.54, 5.465, 23.784], [7.49, 4.557, 20.098], [4.043, 9.463, 22.21], [2.25, 1.682, 18.884], [7.539, 5.463, 23.782], [4.288, 5.674, 18.364], [2.291, 1.367, 24.215], [3.955, 3.11, 18.492], [5.911, 10.939, 20.332], [5.653, 5.342, 13.202], [2.292, 8.053, 22.691], [9.287, 4.171, 24.157], [9.282, 3.111, 20.538], [0.545, 11.062, 18.572], [4.012, 4.475, 20.034], [0.396, 9.8, 20.107], [9.294, 9.424, 24.167], [5.797, 1.865, 18.767], [9.411, 1.245, 16.672], [0.662, 8.185, 19.028], [7.541, 6.939, 22.399], [9.29, 2.802, 22.686], [2.207, 5.574, 19.988], [9.292, 8.054, 22.692], [2.292, 6.612, 24.212], [0.46, 3.077, 18.568], [9.212, 10.978, 20.302], [9.286, 5.646, 20.44], [2.278, 3.018, 20.522], [2.292, 4.172, 24.15], [0.536, 4.211, 22.2], [9.292, 1.367, 24.219], [2.291, 2.8, 22.68], [7.54, 4.212, 22.197], [9.743, 9.2, 15.473], [9.29, 6.612, 24.212], [0.542, 6.936, 22.398], [2.276, 10.552, 20.389], [0.541, 9.462, 22.21], [9.268, 1.893, 18.776], [0.541, 10.718, 23.793], [5.791, 8.054, 22.69], [5.79, 4.169, 24.151], [5.623, 7.028, 18.898], [5.991, 8.396, 20.421], [5.726, 3.101, 20.466], [4.042, 6.936, 22.393], [2.291, 9.424, 24.164], [2.268, 4.609, 16.522], [5.55, 7.281, 14.96], [0.308, 5.034, 13.771], [8.036, 10.028, 16.49], [7.575, 3.186, 18.615], [8.089, 9.819, 13.073], [0.81, 0.841, 15.606], [7.481, 6.157, 18.664], [3.363, 5.965, 14.343], [2.288, 6.84, 18.162], [8.516, 3.13, 10.638], [6.963, 7.726, 12.01], [5.618, 6.271, 11.404], [5.57, 2.039, 16.715], [9.738, 8.423, 13.564], [5.505, 10.021, 12.467], [5.664, 1.42, 14.697], [4.043, 11.115, 18.629], [5.26, 8.274, 17.317], [0.304, 4.845, 15.964]]}, "run_times": ["melt and quench of 2 cells with the learned potential PET-MAD, 64 runs (164 atoms): 2,056 to 6,137 s each on 4 vCPUs (AMD EPYC, Intel Xeon).", "r²SCAN relaxation, 128 runs (164 atoms): 102 to 1,683 s each on 16 vCPUs (AMD EPYC, Intel Xeon).", "HSE06 single point, 4 runs (164 atoms): 392 to 1,036 s each on 16 vCPUs (AMD EPYC, Intel Xeon)."]}